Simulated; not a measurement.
{"formula": "BaCu9Sn4", "space_group": "I4/mcm", "property": "plasma frequency and Fermi velocity", "method": {"name": "r²SCAN", "program": "The DFT code and BoltzTraP2 26.3.1", "known_error": "In our tests on 28 metals, its plasma frequencies missed the measured ones by 13% in the median and were mostly too high, most of all in the magnets Fe and FeSn, at 1.7 and 2.6 times the measured."}, "notes": ["BoltzTraP2 interpolated the bands from 288 irreducible k-points. The sums over the Fermi surface are at 300 K, without spin–orbit coupling. The plasma frequency is Drude's, unscreened. All electrons are taken to have one mean free path λ, which isn't calculated. Correlations that make electrons heavier are left out."], "values": {"plasma_frequency_eV": 2.92, "rms_fermi_velocity_1e5_m_per_s": 5.7, "resistivity_times_mean_free_path_1e-16_ohm_m2": 33.8, "lowest_plasma_frequency_eV": 2.44, "highest_plasma_frequency_eV": 3.14, "resistivity_times_mean_free_path_along_best_axis_1e-16_ohm_m2": 28.9, "resistivity_times_mean_free_path_along_worst_axis_1e-16_ohm_m2": 51.5}, "structure": {"cell": {"a": 8.674, "c": 12.498}, "sites": [["Ba", "4a", 0, 0, 0.25], ["Cu", "4d", 0, 0.5, 0], ["Cu", "16k", 0.0554, 0.2051, 0], ["Cu", "16l", 0.1075, 0.6075, 0.3263], ["Sn", "16l", 0.1844, 0.6844, 0.1242]], "relaxed_in": "r²SCAN", "starting_structure": "a calculated one from the Materials Project"}, "ground_state": {"method": "r²SCAN", "program": "dft", "energy_above_hull_meV_per_atom": 0, "magnetic_order": "none"}, "notes_on_the_results": {"notes": ["The plasma frequency is 3.14 eV in the ab plane and 2.44 along c, with a root mean square of 2.92. On their own k-mesh, these sums have 0.17 states per eV and atom at the Fermi level.", "The resistivity times λ is 28.9 × 10⁻¹⁶ Ω m² in the ab plane and 51.5 along c, with a harmonic mean of 33.8."]}, "run_times": {"this_property": ["r²SCAN single point with band energies, 7 runs (28 atoms, 5×5×5 k-mesh): from 31 s (bands at 27 k-points) to 1.8 min (bands at 320 k-points) on 16 vCPUs (AMD EPYC), summing to 9.3 min.", "BoltzTraP2, band interpolation and Boltzmann transport, 4 runs (28 atoms, 6 bands): from 3 s (27 irreducible k-points) to 4 s (288 irreducible k-points) on 4 vCPUs (Intel Xeon), summing to 13 s.", "Together these used 2.5 vCPU-hours."]}}